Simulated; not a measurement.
{"formula": "C12H10Cl2HgN2O4", "space_group": "P-1", "property": "band gap", "method": {"name": "HSE06, without phonons or spin–orbit coupling, but for the values that name the coupling", "program": "dft", "known_error": "In our tests on 150 semiconductors to which it gave 1 to 4 eV, HSE06 missed the measured gap by 0.3 eV on average, and was up to about 1 eV too narrow in ionic ones."}, "notes": ["The change that spin–orbit coupling makes to the gap is from HSE06 made self-consistent with it.", "Coordinates of k are in the reciprocal axes of the conventional cell."], "structure": {"cell": {"a": 3.726, "b": 6.483, "c": 14.311, "alpha": 98.81, "beta": 96.02, "gamma": 96.58}, "sites": [["N", "2i", 0.063, 0.22, 0.1547], ["H", "2i", 0.0647, 0.5219, 0.4089], ["H", "2i", 0.1355, 0.5282, 0.8958], ["H", "2i", 0.1411, 0.3217, 0.7345], ["H", "2i", 0.2606, -0.0189, 0.2154], ["H", "2i", 0.388, 0.1484, 0.536], ["Hg", "1a", 0, 0, 0], ["C", "2i", 0.0641, 0.4381, 0.3373], ["C", "2i", 0.0455, 0.5891, 0.8322], ["C", "2i", 0.0484, 0.475, 0.7417], ["C", "2i", 0.1728, 0.1354, 0.2299], ["C", "2i", 0.1786, 0.2391, 0.3228], ["C", "2i", 0.3113, 0.1338, 0.4012], ["O", "2i", 0.2777, 0.2293, 0.4871], ["O", "2i", 0.4463, 0.9683, 0.386], ["Cl", "2i", 0.4667, 0.7672, 0.0681]], "relaxed_in": "r²SCAN+rVV10", "starting_structure": "a measured one from the Crystallography Open Database"}, "values": {"band_gap_eV": 3.36, "gap_type": "direct", "valence_top_at": "zone-boundary point k = (0, 0.5, 0)", "conduction_bottom_at": "zone-boundary point k = (0, 0.5, 0)", "least_direct_gap_eV": 3.36, "band_gap_with_spin_orbit_eV": 3.33, "least_direct_gap_with_spin_orbit_eV": 3.33}, "ground_state": {"method": "r²SCAN+rVV10", "program": "dft", "energy_above_hull_meV_per_atom": 214, "band_gap_eV": 2.43, "band_gap_with_spin_orbit_eV": 2.39, "magnetic_order": "none"}, "notes_on_the_results": {"notes": ["The valence bands are as high at Γ, to within 0.01 eV.", "The remaining notes are on the crystal's structure and ground state.", "Its volume ends 7% smaller than in the measured structure from which it began. The calculation leaves out thermal and zero-point expansion."]}, "run_times": {"this_property": ["HSE06 single point with band energies, 2 runs (31 atoms): 23 s (18 k-points, bands at 1 k-point) and 34 s (30 k-points, bands at 7 k-points) on 16 vCPUs (AMD EPYC).", "HSE06+SOC single point with band energies (31 atoms, 18 k-points, bands at 1 k-point): 1.9 min on 32 vCPUs (AMD EPYC).", "Together these used 78 vCPU-minutes."]}}